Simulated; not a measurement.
{"reaction": "Si(CH2SiMe3)Cl3 → SiCl3 + CH2SiMe3", "what": "Loss of CH2SiMe3 from trichloro(trimethylsilylmethyl)silane as a radical, in the gas", "ligands": {"CH2SiMe3": "trimethylsilylmethyl"}, "about": "Each species is calculated as one uncharged molecule in vacuum, in its lowest form found, whatever its form in a real solid, liquid or vapour. Molecules are chosen to fill series, and some have never been made.", "series": ["Loss of CH2SiMe3 from M(CH2SiMe3)Cl3 as a radical, in the gas", "Loss of X from SiCl3X as a radical, in the gas", "Loss of CH2SiMe3 from Si(CH2SiMe3)Z3 as a radical, in the gas"], "method": {"program": "The DFT code, in Gaussian basis sets, with all electrons and scalar relativity (X2C).", "structures": "Shapes, conformers and spins were searched with the learned potential OrbMol-v2. The lowest few of each spin were then relaxed in PBE0-D3(BJ), which also gave the harmonic vibrations. That used x2c-TZVPPall on C and H, and the energies' basis on other atoms.", "energies": "Single points on those structures, each with a search for lower electronic states, in x2c-TZVPPall (quadruple zeta from K on) with added diffuse functions, and with no counterpoise correction. Open shells are unrestricted, and so is a singlet where that lowers it. Each species has the spin that is lowest in ωB97M-V, which is the main method. ωB97M(2) is a double hybrid.", "CCSD(T)": "On restricted Hartree–Fock orbitals, in x2c-TZVPPall, plus MP2's change on going to x2c-QZVPPall with added diffuse functions. Hf to Hg instead have cc-pwCVTZ-PP and cc-pwCVQZ-PP, with core potentials. The valence is correlated, with any shells just under it, and the rest is frozen. It isn't extrapolated to a complete basis.", "thermal_terms": "An ideal gas at 1 bar, of rigid rotors with PBE0-D3(BJ)'s unscaled harmonic vibrations. The entropy of modes under about 100 cm⁻¹ is damped by Grimme's formula. Only one conformer counts, so entropies and free energies of floppy molecules are rough. All the methods share these terms, and the spin–orbit shift.", "charges_and_bond_orders": "Intrinsic charges and spin populations come from the DFT code's own form of intrinsic atomic orbitals, and bond orders are Wiberg–Mayer indices in similar orbitals.", "spin_orbit_coupling": "Only degenerate radicals' first-order lowering is counted, from their PBE0 orbitals, or for a free atom from the DFT code's built-in PBE atom."}, "check_against_measurements": "On 36 measured main-group bond enthalpies (nearly all to H, halogens or alkyls, and none of them to Ga or In), ωB97M-V is off by a mean of 10 kJ/mol (3.1%), and passes the marks that were set beforehand. Its changes between like molecules are 18% off, and 40 of the 40 clear ones have the right sign. The other methods' mean errors are PBE0-D3(BJ) 4.7% on 39, r²SCAN-D4 5.4% on 39, ωB97M(2) 3.3%, CCSD(T) 3.3% on 38. Cases that the two ωB97M functionals were probably fitted to don't count for those.", "check_of_the_search": "Of 139 random reactions that were searched again, with 2.5 times the effort and other random starts, 0 of 263 species and 2 of 32 saddles came out over 4 kJ/mol lower. The largest fall in a barrier was 41 kJ/mol (13%). The reaction enthalpies moved by a mean of 0.1 kJ/mol (0.04%). That leaves out 1 whose repeat hadn't ended.", "products_less_reactants": {"enthalpy_at_298_K_kJ_per_mol": {"ωB97M-V": 404.9, "PBE0-D3(BJ)": 383.8, "r²SCAN-D4": 363.2, "ωB97M(2)": 405.7, "CCSD(T)": 397.4}, "agreement": "The 5 values agree on its sign. They span 42 kJ/mol, or 10% of ωB97M-V's.", "its_parts_kJ_per_mol": {"ωB97M-V electronic energy": 417.5, "spin–orbit shift": 0.0, "PBE0-D3(BJ) zero-point energy": -15.3, "heating to 298 K": 2.7}, "PBE0-D3(BJ)_entropy_at_298_K_J_per_mol_K": 204, "ωB97M-V_Gibbs_energy_at_1_bar_kJ_per_mol": {"298 K": 344, "500 K": 301, "700 K": 259}, "D3(BJ)_dispersion's_part_of_PBE0's_value_kJ_per_mol": 21.1}, "the_broken_bond_in_PBE0-D3(BJ)": {"ligand": "CH2SiMe3", "distances_Å": {"Si–C": 1.83}, "bond_order": 0.89, "relaxed_force_constant_N_per_m": 312, "ligand's_intrinsic_charge_e": -0.22, "ligand's_Bader_charge_e": -0.63, "electronic_energy_to_part_the_unrelaxed_fragments_kJ_per_mol": 438, "their_relaxation_afterwards_kJ_per_mol": {"the rest": -2, "the ligand": -41}}, "ceilings_on_the_rate": {"method": "A rough ceiling, as no path was searched: the equilibrium constant, times the rate at which the two products would rejoin if every collision of hard spheres 5 Å across did so, and at most kT/h. A barrier to rejoining, a change of spin or the need to line up makes the real rate lower, perhaps by powers of ten. It's the forward rate alone, in the high-pressure limit, so a small molecule at a reactor's pressure can be far slower, and a surface far faster. The rates aren't checked against measurements, and an error of 10 kJ/mol changes one 8-fold at 300 °C. The methods share their entropies, whose error can be tenfold too, and isn't in the spread.", "200 °C": {"log10_of_the_rate_per_s": {"ωB97M-V": -24.2, "PBE0-D3(BJ)": -21.8, "r²SCAN-D4": -19.6, "ωB97M(2)": -24.2, "CCSD(T)": -23.3}, "spread_across_methods_in_powers_of_ten": 4.7, "in_ωB97M-V": {"set_by": "the products' parting", "ΔH_kJ_per_mol": 404, "log10_of_the_prefactor_of_exp(−ΔH/RT)_per_s": 20.5}}, "300 °C": {"log10_of_the_rate_per_s": {"ωB97M-V": -16.3, "PBE0-D3(BJ)": -14.4, "r²SCAN-D4": -12.5, "ωB97M(2)": -16.4, "CCSD(T)": -15.7}, "spread_across_methods_in_powers_of_ten": 3.9, "in_ωB97M-V": {"set_by": "the products' parting", "ΔH_kJ_per_mol": 404, "log10_of_the_prefactor_of_exp(−ΔH/RT)_per_s": 20.4}}, "400 °C": {"log10_of_the_rate_per_s": {"ωB97M-V": -10.9, "PBE0-D3(BJ)": -9.2, "r²SCAN-D4": -7.6, "ωB97M(2)": -10.9, "CCSD(T)": -10.3}, "spread_across_methods_in_powers_of_ten": 3.3, "in_ωB97M-V": {"set_by": "the products' parting", "ΔH_kJ_per_mol": 403, "log10_of_the_prefactor_of_exp(−ΔH/RT)_per_s": 20.4}}}, "species": [{"species": "Si(CH2SiMe3)Cl3", "name": "trichloro(trimethylsilylmethyl)silane", "formula": "C4H11Cl3Si2", "spin": "singlet", "starts_relaxed": {"by the learned potential": 24, "by DFT, until clearly higher": 2}, "in_PBE0-D3(BJ)": {"bonds_to_the_centre": [{"ligand": "CH2SiMe3", "count": 1, "distances_Å": {"Si–C": 1.83}, "bond_order": 0.89, "relaxed_force_constant_N_per_m": 312, "ligand's_intrinsic_charge_e": -0.22}, {"ligand": "Cl", "count": 3, "distances_Å": {"Si–Cl": 2.044}, "bond_order": 0.88, "relaxed_force_constant_N_per_m": 280, "ligand's_intrinsic_charge_e": -0.31}], "angles_degrees": {"C–Si–Cl": [111, 112], "Cl–Si–Cl": [107, 108]}, "centre's_charge_e": {"intrinsic": 1.16, "Bader": 2.91}, "dipole_moment_D": 2.62, "highest_filled_level_eV": -8.54, "orbital_gap_eV": 8.11, "zero_point_energy_kJ_per_mol": 378.6, "entropy_at_298_K_J_per_mol_K": 504, "strongest_harmonic_infrared_bands_[cm⁻¹,km/mol]": [[577, 101], [798, 107], [859, 184], [871, 138], [1069, 150]], "atoms_Å": "Si 0.000 0.000 0.000; C -3.578 1.909 0.147; Si -3.117 0.320 -0.723; C -4.108 0.149 -2.302; C -3.439 -1.148 0.388; C -1.290 0.414 -1.231; H -4.637 1.902 0.416; H -3.405 2.775 -0.496; H -2.999 2.047 1.061; H -3.919 0.983 -2.981; H -5.179 0.130 -2.086; H -3.858 -0.776 -2.827; H -3.146 -2.085 -0.088; H -4.505 -1.208 0.622; H -2.895 -1.068 1.331; H -1.089 1.430 -1.587; H -1.121 -0.257 -2.080; Cl 0.083 -2.016 0.324; Cl 1.852 0.593 -0.634; Cl -0.332 0.902 1.805"}}, {"species": "SiCl3", "name": "silicon trichloride", "formula": "Cl3Si", "spin": "doublet", "⟨S²⟩_in_ωB97M-V": 0.752, "starts_relaxed": {"by the learned potential": 16, "by DFT, until clearly higher": 3}, "in_PBE0-D3(BJ)": {"bonds_to_the_centre": [{"ligand": "Cl", "count": 3, "distances_Å": {"Si–Cl": 2.043}, "bond_order": 0.97, "relaxed_force_constant_N_per_m": 277, "ligand's_intrinsic_charge_e": -0.28}], "angles_degrees": {"Cl–Si–Cl": [109]}, "centre's_charge_e": {"intrinsic": 0.83, "Bader": 2.2}, "centre's_intrinsic_spin_population": 0.73, "dipole_moment_D": 0.56, "highest_filled_level_eV": -7.11, "orbital_gap_eV": 3.62, "zero_point_energy_kJ_per_mol": 13.2, "entropy_at_298_K_J_per_mol_K": 320, "strongest_harmonic_infrared_bands_[cm⁻¹,km/mol]": [[162, 2], [237, 5], [470, 19], [586, 336]], "atoms_Å": "Si 0.000 0.000 0.000; Cl 1.492 -1.090 -0.872; Cl 0.584 1.951 0.158; Cl -0.384 -0.747 1.862"}}, {"species": "CH2SiMe3", "name": "trimethylsilylmethyl radical", "formula": "C4H11Si", "smiles": "[CH2][Si](C)(C)C", "spin": "doublet", "⟨S²⟩_in_ωB97M-V": 0.753}], "run_times": ["search over shapes, conformers and spins, with the learned potential OrbMol-v2, 3 runs (4 to 20 atoms): 11 to 86 s each on 4 vCPUs (AMD EPYC).", "PBE0-D3(BJ) relaxations and vibrations, in the DFT code (20 atoms): 318 s on 8 vCPUs (Intel Xeon).", "single points in four functionals, with PBE0's charges and bond orders, in the DFT code (20 atoms): 136 s on 8 vCPUs (AMD EPYC).", "PBE0-D3(BJ) relaxations and vibrations, in the DFT code, 2 runs (4 to 16 atoms): 69 to 125 s each on 4 vCPUs (AMD EPYC).", "single points in four functionals, with PBE0's charges and bond orders, in the DFT code, 2 runs (4 to 16 atoms): 15 to 114 s each on 4 vCPUs (AMD EPYC).", "CCSD(T) in a triple-zeta basis, and MP2 in a quadruple-zeta one, in the DFT code (20 atoms): 380 s on 32 vCPUs (AMD EPYC).", "CCSD(T) in a triple-zeta basis, and MP2 in a quadruple-zeta one, in the DFT code (4 atoms): 19 s on 8 vCPUs (AMD EPYC).", "CCSD(T) in a triple-zeta basis, and MP2 in a quadruple-zeta one, in the DFT code (16 atoms): 222 s on 16 vCPUs (AMD EPYC).", "PBE0-D3(BJ) single points of the two unrelaxed fragments, in the DFT code (4 atoms): 7 s on 8 vCPUs (AMD EPYC)."]}